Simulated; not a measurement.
{"formula": "Sr2MgSb2", "space_group": "Cmc2_1", "property": "point defect", "of": {"defect": "O on Sb's site", "site": ["Sb", "4a", 0, 0.1713, 0.7423]}, "method": {"name": "r²SCAN+rVV10 supercell at one k-point, searched from several starting structures in PBEsol, corrected for its size, and set against HSE06's band edges", "program": "VASP 6.6.1, with our DFT code for the band edges and the permittivity, and pydefect 0.10.1 for the correction"}, "notes": ["Charges from +1 to −3 were calculated, in a supercell of 50 atoms whose images lie 12.2 Å apart. There, at one mean-value k-point, away from Γ, VASP relaxed 21 defect structures with PBEsol, and then, with r²SCAN+rVV10, the best at each charge that the defect held. A relaxation stops, often at its first step in the second functional, once it is predicted to gain under 4 meV more in the first or 8 meV in the second, and that gain is counted. One that runs out of steps may have up to 50 meV left. The size correction (after Kumagai and Oba) uses a static permittivity of 13.9 to 14.4 by axis. Of two sites it is on the one that is lowest at a charge of +1, by 0.61 eV in PBEsol. Its other charges were started only there, and on another site its levels may differ.", "O₂ is taken as no richer than at 1000 K and 1 bar, and all else is at 0 K.", "The remaining notes are on the crystal's structure and ground state.", "Without spin–orbit coupling, a narrow gap in r²SCAN+rVV10 of a compound of Sb, Te, Hg or Tl can be too wide as well as too narrow.", "With spin–orbit coupling a gap in r²SCAN+rVV10 is usually too narrow, so it needn't be nearer the real one than the gap without."], "structure": {"cell": {"a": 4.766, "b": 17.834, "c": 7.938}, "sites": [["Sr", "4a", 0, 0.0293, 0], ["Sr", "4a", 0, 0.2027, 0.3264], ["Mg", "4a", 0, 0.4051, 0.1545], ["Sb", "4a", 0, 0.1713, 0.7423], ["Sb", "4a", 0, 0.4364, 0.7891]], "relaxed_in": "r²SCAN+rVV10", "starting_structure": "a calculated one, made by putting other elements into a structure from the Materials Project or the Crystallography Open Database and relaxing it with the learned potential PET-OMat"}, "values": {"host_band_gap_eV": 1.36, "stable_charges": [1, 0, -1], "transition_levels": [{"charges": "+1/0", "above_valence_band_eV": 0.98, "below_conduction_band_eV": 0.39}, {"charges": "0/-1", "above_valence_band_eV": 1.29, "below_conduction_band_eV": 0.07}], "formation_energy_with_fermi_level_at_valence_band_top_eV": {"+1": 1.45, "0": 2.43, "-1": 3.72, "-2": 5.18, "-3": 7.1}, "formation_energy_with_fermi_level_in_mid_gap_eV": 2.14, "growth_for_these_energies": {"favours_the_defect": "most", "chemical_potentials_from_elements_at_0_K_eV": {"O": -6.05, "Sb": -2.12}, "in_equilibrium_with": ["elemental Mg", "solid MgO from the Materials Project", "solid Sr₅Sb₃ from the Materials Project"]}, "unpaired_electrons": {"+1": 0, "0": 1, "-1": 0}, "capture_of_a_carrier": {"charge_before": 0, "captures": "hole", "zero_phonon_line_eV": 0.98, "relaxation_energy_eV": 0.41, "mean_phonon_energy_meV": 27, "huang_rhys_factor": 15.2, "classical_barrier_to_nonradiative_capture_eV": 0.19, "emission_peak_if_radiative_eV": 0.56, "emission_width_at_300_K_eV": 0.36}}, "ground_state": {"method": "r²SCAN+rVV10", "program": "our DFT code", "energy_above_hull_meV_per_atom": 0, "magnetic_order": "none"}, "notes_on_the_results": {"notes": ["Aligned by the mean electrostatic potential, HSE06's valence-band top lies 0.17 eV below r²SCAN+rVV10's, and its conduction-band bottom 0.05 eV above r²SCAN+rVV10's, whose gap is 1.14 eV with the supercell's settings. These values leave out spin–orbit coupling, which narrows the ground state's gap by 0.16 eV. Unless it is said below, a deep level stays put while those edges move, so its depth changes by that edge's shift.", "At a charge of +1, it has 2 Mg at 2.05 Å and 3 Sr at 2.62 to 2.92 Å, where Sb had 2 Mg at 2.83 Å and 4 Sr at 3.26 to 3.35 Å (of which 2 Sr are now 4.60 Å away), and lies 1.3 Å off the site. At a charge of 0, with one unpaired electron and 37% of the atoms' spin on one O and one Sr, it has 2 Mg at 2.02 to 2.05 Å and 3 Sr at 2.56 to 2.95 Å, where Sb had 2 Mg at 2.83 Å and 4 Sr at 3.26 to 3.35 Å (of which 2 Sr are now 4.63 to 4.70 Å away), and lies 1.6 Å off the site. At a charge of −1, it has 4 Sr at 2.38 to 2.45 Å, where Sb had 2 Mg at 2.83 Å and 4 Sr at 3.26 to 3.35 Å (of which 1 Sr is now 5.89 Å away and 2 Mg are now 4.17 to 4.24 Å away), and lies 2.2 Å off the site, and 3 Sr atoms have moved 0.7 to 0.9 Å off their sites.", "At a charge of −3 it or the atoms near it can rearrange, but the best such structure that was found misses being stable by 0.66 eV where it comes nearest: it has 4 Sr at 2.40 Å, where Sb had 2 Mg at 2.83 Å and 4 Sr at 3.26 to 3.35 Å (of which 1 Sr is now 5.20 Å away and 2 Mg are now 4.14 to 4.20 Å away), and lies 2.2 Å off the site, and 3 Sr atoms have moved 0.9 Å off their sites.", "At a charge of 0 the defect can capture a hole from the valence-band top, which frees 0.98 eV. The atoms then move, by 4.5 amu^½ Å in mass-weighted distance, and give 0.41 eV to phonons, so the emission peaks at 0.56 eV. Of that relaxation, 0.09 eV is the correction for the cell's size, mostly for the ions' polarisation beyond it. The motion and its forces are only those within the cell. By the forces that set off that motion, the phonons' mean energy is 27 meV, and so the Huang–Rhys factor is 15. That makes the band 0.25 eV wide at half its height in the cold, and 0.36 eV at 300 K. The two states' parabolas cross 0.19 eV up, which is the classical barrier to capture without light. Any error in HSE06's gap passes into these energies. Stiff modes rule the phonons' mean energy, so the Huang–Rhys factor is a lower bound. In our tests in GaN, this method's emission peaks were 0.15 to 0.9 eV too low.", "The level (0/−1) lies so near the conduction-band bottom that the charge −1 may not be stable. At a charge of −1 it has moved so far that it is really an interstitial beside a vacancy. Only the nearest neighbours are listed, so longer bonds may be left out."], "on_the_method": {"known_error": "Twenty donors' levels were 0.15 eV from measured ones on average, but the seven deeper than 0.1 eV were 0.4 off and the worst 1.4; formation energies were 0.5 eV off for Schottky and Frenkel pairs, nearly all in halides, and a like calculation of neutral oxygen vacancies was 0.8 eV off."}}, "run_times": {"this_property": ["Our DFT code, r²SCAN single point, 2 runs (10 atoms): 13 s (36 k-points) and 25 s (144 k-points) on 4 vCPUs (AMD EPYC).", "Our DFT code, r²SCAN single point with band energies, 3 runs (10 atoms, 36 k-points): from 17 s (bands at 11 k-points) to 43 s (bands at 62 k-points) on 4 vCPUs (AMD EPYC), summing to 80 s.", "Our DFT code, HSE06 single point with band energies (10 atoms, 48 k-points, bands at 2 k-points): 97 s on 16 vCPUs (Intel Xeon).", "Our DFT code, r²SCAN single point with band energies (10 atoms, 72 k-points, bands at 4 k-points): 14 s on 4 vCPUs (Intel Xeon).", "Our DFT code, r²SCAN DFPT Γ-point phonons, permittivity and Born charges with their ground state (10 atoms, 80 k-points, 270-point k-mesh for the density and further k-points of its own for the field's response): 3.3 min on 16 vCPUs (Intel Xeon).", "pydefect, finite-size charge corrections, 24 runs: 2 to 4 s each on 4 vCPUs (Intel Xeon), summing to 76 s.", "Its runs, timed or not, include those on the perfect crystal, and any on an element, but not those behind its hull of competing phases."]}}